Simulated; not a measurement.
{"formula": "La2Cu(SeO3)4", "space_group": "P2_1/c", "property": "band gap", "method": {"name": "HSE06, without phonons or spin–orbit coupling", "program": "dft", "known_error": "In our tests on nine magnetic oxides of copper, HSE06's gap was always wider than the measured one, by 1.4 eV on average."}, "notes": ["Excitations within a partly filled d shell can absorb light far below this gap.", "Coordinates of k are in the reciprocal axes of the conventional cell.", "The remaining notes are on the crystal's structure and ground state.", "r²SCAN can choose the wrong magnetic order, or give one to a crystal that really has none."], "structure": {"cell": {"a": 10.627, "b": 7.147, "c": 8.433, "beta": 110.67}, "sites": [["La", "4e", 0.4158, 0.1684, 0.2631], ["Cu", "2a", 0, 0, 0], ["Se", "4e", 0.1275, 0.171, 0.3711], ["Se", "4e", 0.311, 0.6805, 0.368], ["O", "4e", 0.056, 0.1129, 0.8303], ["O", "4e", 0.1433, 0.1281, 0.1768], ["O", "4e", 0.2934, 0.2168, 0.4696], ["O", "4e", 0.3471, 0.6152, 0.571], ["O", "4e", 0.3805, 0.5137, 0.2797], ["O", "4e", 0.4384, 0.6555, 0.9069]], "relaxed_in": "r²SCAN", "starting_structure": "a calculated one from the Materials Project"}, "values": {"band_gap_eV": 4.15, "gap_type": "indirect, but nearly direct", "valence_top_at": "zone-boundary point k = (0.5, 0, 0)", "conduction_bottom_at": "zone-boundary point k = (0, 0.5, 0)", "least_direct_gap_eV": 4.16, "least_direct_gap_at": "zone-boundary point k = (0.5, 0, 0)", "sizes_of_the_largest_moments_within_atomic_spheres_μB": {"Cu": 0.74}}, "ground_state": {"method": "r²SCAN", "program": "dft", "energy_above_hull_meV_per_atom": 0, "band_gap_eV": 1.89, "magnetic_order": "antiferromagnetic"}, "run_times": {"this_property": ["HSE06 single point with band energies (38 atoms, 18 k-points, bands at 8 k-points, spin-polarised): 2.3 min on 32 vCPUs (AMD EPYC)."]}}